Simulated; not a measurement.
{"formula": "La4Rh8P9", "space_group": "Cmcm", "property": "orbital make-up of the electronic states", "method": {"name": "r²SCAN, with Löwdin's projections of the states", "program": "our DFT code", "known_error": "In our tests on 61 crystals, our DFT code and VASP agreed within 0.05 eV on a centre and 1 point on a share nine times in ten, but another choice of orbitals often changes a share by 10 to 60% of itself, and typically moves a centre by 0.1 eV, or by 0.3 for an early metal's d and 0.7 for a metal's p."}, "notes": ["Our DFT code projects the states on free atoms' orbitals, made orthogonal by Löwdin's method, and our own script averages over energy, so counts and shares are approximate.", "A shell's centre is the mean energy of the middle 80% of its filled states, over all its element's atoms, and its marks are the means around their 10% and 90% points. Its count includes its share of the bonds, so a formally empty shell has one too.", "Energies are from the Fermi level, and states are counted down to −12 eV, or −17 for La 5d and P 3p. A shell may have gaps between its marks, so its centre is a mean and needn't be a level. Weight in a distant band can pull a mark far out, and the centre too.", "Densities of states are of both spins, and are converged to about 5%, except beside narrow peaks and in dips. Those at the Fermi level are averaged over about 0.1 eV, so beside a steep edge they take in its tail.", "The rest of the states lies in shells that aren't named, such as most elements' outer s, or in no orbital, as between the atoms. Most metals' empty p shells aren't projected on, so their neighbours' counts and shares take in part of that weight.", "The d shell of La is wide enough to take in part of the neighbours' states, so its weight in the filled states and at the Fermi level can be too high.", "The f shell of La is empty in the free atom, so its count is mixed in from other states, and its weight in the filled states and at the Fermi level depends much on the projection."], "structure": {"cell": {"a": 13.069, "b": 19.027, "c": 5.789}, "sites": [["La", "4c", 0, 0.1115, 0.25], ["La", "4c", 0, 0.6398, 0.25], ["La", "8g", 0.2252, 0.3644, 0.25], ["Rh", "4c", 0, 0.2914, 0.25], ["Rh", "4c", 0, 0.8159, 0.25], ["Rh", "8e", 0.1807, 0, 0], ["Rh", "8e", 0.3944, 0, 0], ["Rh", "8g", 0.2433, 0.6968, 0.25], ["P", "4c", 0, 0.4272, 0.25], ["P", "8g", 0.0798, 0.9362, 0.25], ["P", "8g", 0.2176, 0.5705, 0.25], ["P", "16h", 0.1242, 0.2408, 0.5021]], "relaxed_in": "r²SCAN", "starting_structure": "a measured one from the Crystallography Open Database"}, "values": {"filled_shells": {"La 5d": {"electrons_per_atom": 2.2, "centre_eV": -3.32, "lower_mark_eV": null, "upper_mark_eV": -0.6}, "La 4f": {"electrons_per_atom": 0.2, "centre_eV": -2.14, "lower_mark_eV": -5.9, "upper_mark_eV": -0.3}, "Rh 4d": {"electrons_per_atom": 8.3, "centre_eV": -3.32, "lower_mark_eV": -5.8, "upper_mark_eV": -1.3}, "P 3p": {"electrons_per_atom": 3.5, "centre_eV": -4.47, "lower_mark_eV": -6.9, "upper_mark_eV": -1.2}}, "states_at_the_fermi_level_per_eV_per_atom": 0.4, "mean_states_per_eV_per_atom_in_ranges_from_the_fermi_level": {"−1.5 to 0 eV": 0.51, "−0.3 to 0 eV": 0.39, "0 to 0.3 eV": 0.4, "0 to 1.5 eV": 0.42}, "shares_at_the_fermi_level_percent": {"Rh 4d": 45, "P 3p": 26, "La 5d": 16, "La 4f": 4, "the rest": 9}, "states_at_the_fermi_level_per_eV_per_atom_of_its_element": {"La 5d": 0.33, "La 4f": 0.081, "Rh 4d": 0.47, "P 3p": 0.24}}, "ground_state": {"method": "r²SCAN", "program": "our DFT code", "energy_above_hull_meV_per_atom": 0, "magnetic_order": "none"}, "notes_on_the_results": {"notes": ["Part of La 5d lies far down, among the s bands, which pull its lower mark down to −9.6 eV, so that isn't given as a value.", "Within 1.5 eV of the Fermi level the density of states, per eV and atom and averaged over about 0.1 eV, is highest (0.75) at the lower end of that range. Within 1.5 eV of the Fermi level it is lowest (0.26) at +0.60 eV."]}, "run_times": {"this_property": ["Our DFT code, r²SCAN single point with density of states (42 atoms, 96 k-points, 432-point k-mesh for the density of states): 4.7 min on 16 vCPUs (AMD EPYC)."]}}